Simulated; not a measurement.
{"formula": "Ti2C", "space_group": "R-3m", "property": "relaxed structure and formation energy", "method": {"name": "r²SCAN", "program": "dft", "known_error": "On alloys and other crystals with few anions or none in our tests, it missed measured formation enthalpies by 0.05 eV per atom and volumes by 1.5% on average. Its competing phases and elements may have used any of our builds. Put on one zero, their energies agreed within 0.13 meV per atom in nine of ten, but about one magnetic run in fifty ended in another state."}, "notes": ["A learned potential took the relaxation's first steps, and DFT finished it. No distortion of lower symmetry was looked for, except any that an order of spins or orbitals brings, so the crystal may be unstable against one.", "The hull is built from a list of measured and predicted phases of these elements, in the same method. Most of those were relaxed by a learned potential and then loosely by DFT, which in a few left the potential's cell as it was.", "In our tests the cohesive energies of 22 transition metals missed by 0.4 eV per atom on average, and a compound carries its elements' errors in proportion.", "The states at the Fermi level are averaged over about 0.1 eV.", "The formation energy is relative to ω-Ti (lower in r²SCAN than its usual form) and graphite.", "The relaxed crystal is itself among the listed phases, one from the Materials Project."], "structure": {"cell": {"a": 3.078, "c": 14.462}, "sites": [["Ti", "6c", 0, 0, 0.2548], ["C", "3a", 0, 0, 0]], "relaxed_in": "r²SCAN", "before_relaxation": {"source": "a calculated one from the Alexandria database", "space_group": "R-3m", "cell": {"a": 3.086, "c": 14.481}, "sites": [["Ti", "6c", 0, 0, 0.2545], ["C", "3a", 0, 0, 0]]}}, "values": {"formation_energy_eV_per_atom": -0.732, "energy_above_hull_meV_per_atom": 20, "cohesive_energy_eV_per_atom": 6.39, "band_gap_eV": 0.0, "states_at_fermi_level_per_eV_per_atom": 0.67, "unenhanced_sommerfeld_coefficient_mJ_per_K2_per_mol_of_atoms": 1.58, "density_g_per_cm3": 4.52, "volume_Å3_per_atom": 13.19, "magnetic_order": "none", "dimensions_of_bonding": 3, "is_polar": false, "nearest_neighbours_Å": {"Ti–C": 2.11}, "neighbours": {"Ti": "3 C at 2.11 Å and 12 Ti (3 at 2.88, 6 at 3.08 and 3 at 3.11 Å)", "C": "6 Ti at 2.11 Å [CTi₆ octahedron, angles 86 to 94°]"}, "lowest_mixture_of_other_formulas": [{"formula": "Ti3C2", "space_group": "Fddd", "share_of_atoms": 0.833, "formation_energy_eV_per_atom": -0.903, "structure_is_from": "Alexandria"}, {"formula": "Ti", "share_of_atoms": 0.167}], "energy_above_that_mixture_meV_per_atom": 20}, "notes_on_the_results": {"notes": ["Through its 3 C, Ti shares edges with 3 Ti, and corners with 9 Ti (Ti–C–Ti 94 to 180°).", "Another structure of this formula, one from the Materials Project in space group Fd-3m, lies 15 meV per atom below the crystal. That structure has a formation energy of −0.747 eV per atom and 13.3 Å³ per atom, and is listed with 12 atoms in its primitive cell. On its own mesh of k-points, that structure's gap is zero in r²SCAN. The Materials Project or the COD lists a sample in that space group.", "No lower state came from starting with parallel or opposed spins."]}, "run_times": {"relaxation_and_ground_state": ["The learned potential PET-MAD, first guess at the structure, which DFT may not use (3 atoms): 12 s on 4 vCPUs (AMD EPYC).", "r²SCAN single point, 10 runs: from 4 s (3 atoms, 864 k-points, light settings) to 10 s (3 atoms, 864 k-points, spin-polarised, light settings) on 4 vCPUs (AMD EPYC), summing to 72 s.", "r²SCAN relaxation (3 atoms, 864 k-points, 6 steps): 9 s on 4 vCPUs (AMD EPYC).", "r²SCAN relaxation (3 atoms, 5,324 k-points, 5 steps): 8 s on 16 vCPUs (AMD EPYC).", "r²SCAN single point with band energies (3 atoms, 1,323 k-points, bands at 522 k-points): 10 s on 4 vCPUs (AMD EPYC).", "Together these used 9.0 vCPU-minutes."]}}